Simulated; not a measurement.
{"series": "SiI3OC(CH3)(CHC(CH3)(O))* → SiI2OC(CH3)(CHC(CH3)(O))* + I*, on the clean faces of conductors", "what_changes": "the face", "about": "These values are gathered from the members' own records, and the series may have further members that aren't given here. A pair of members is compared in the methods that have both. The methods disagree on it if two put it in opposite orders, each by more than any stated margin, and it's otherwise too close to tell if one is within that margin. Signs are counted likewise. A percentage is null where the mean size is within the margin. Agreement between methods doesn't show that they're right.", "quantities": [{"quantity": "the reaction's energy, in eV"}, {"quantity": "the barrier, as the rise from the reactants to the highest of them, the top and the products, in eV", "methods_and_checks": ["Plane-wave PAW DFT. rev-vdW-DF2 made the structures and vibrations, from starts that learned potentials proposed, and r²SCAN+rVV10, optB88-vdW and RPBE are single points on those structures. optB88-vdW is close kin to rev-vdW-DF2, so their agreement shows little, and RPBE has no dispersion, so it binds large fragments too weakly. A star marks what is adsorbed. Each fragment is alone in its cell on a clean face, where a film that grows is crowded and rough. Energies are electronic, with no zero-point energy unless they say so. Against 15 barriers of small molecules on Ru, Rh, Ir and NiAl, derived from measurements (three are those of functionals that match molecular beams, one of them RPBE), the mean absolute error was 0.41 eV (46% of the mean size) in rev-vdW-DF2, 0.50 (55%) in r²SCAN+rVV10, 0.35 (39%) in optB88-vdW and 0.16 (18%) in RPBE. On average rev-vdW-DF2 put the 7 from the gas 0.56 eV (77%) too low, the 5 splittings on the surface 0.29 eV (31%) too low and the 3 recombinations 0.28 eV (22%) too high. In rev-vdW-DF2, 29 differences between them of over 0.2 eV (0.87 on average) were 58% off, and 86% had the right sign. So rev-vdW-DF2 missed our pass mark (0.2 eV and 25%, with differences under 50% off and 85% right in sign). RPBE met it. Trends between faces are barely tested. No measured case had a halogen, a precursor or a large ligand, or was on Mo or a silicide."], "members": [{"member": "CoSi(100)", "note": "SiI3OC(CH3)(CHC(CH3)(O))* is taken as it lands from the gas, with no full bond from its Si to the slab. A form with one may be much lower, and may be the one in which it lands on another face. ", "rev-vdW-DF2": 0.25, "r²SCAN+rVV10": 0.33, "optB88-vdW": 0.24}, {"member": "CoSi₂(110)", "note": "SiI3OC(CH3)(CHC(CH3)(O))* is taken as it lands from the gas, with no full bond from its Si to the slab. A form with one may be much lower, and may be the one in which it lands on another face. On a rigid slab the saddle has no imaginary mode, so its lowest one is left out of the rates.", "rev-vdW-DF2": 0.21, "r²SCAN+rVV10": 0.42, "optB88-vdW": 0.2}, {"member": "CoSi₂(111)", "note": "SiI3OC(CH3)(CHC(CH3)(O))* is taken as it lands from the gas, with no full bond from its Si to the slab. A form with one may be much lower, and may be the one in which it lands on another face. ", "rev-vdW-DF2": 0.38, "r²SCAN+rVV10": 0.4, "optB88-vdW": 0.49}, {"member": "CsCl-type RuSi(110)", "note": "SiI3OC(CH3)(CHC(CH3)(O))* is taken as it lands from the gas, with no full bond from its Si to the slab. A form with one may be much lower, and may be the one in which it lands on another face. On PET-MAD the molecule broke as it landed in 26 of 112 tries, so it probably also has a faster way to split than this one.", "rev-vdW-DF2": 0.13, "r²SCAN+rVV10": 0.17, "optB88-vdW": 0.2}, {"member": "IrSi(011)", "note": "SiI3OC(CH3)(CHC(CH3)(O))* is taken as it lands from the gas, with no full bond from its Si to the slab. A form with one may be much lower, and may be the one in which it lands on another face. ", "rev-vdW-DF2": 0.35, "r²SCAN+rVV10": 0.52, "optB88-vdW": 0.29}, {"member": "MnP-type RhSi(011)", "note": "SiI3OC(CH3)(CHC(CH3)(O))* is taken as it lands from the gas, with no full bond from its Si to the slab. A form with one may be much lower, and may be the one in which it lands on another face. ", "rev-vdW-DF2": 0.34, "r²SCAN+rVV10": 0.53, "optB88-vdW": 0.26}, {"member": "NiSi(010)", "note": "SiI3OC(CH3)(CHC(CH3)(O))* is taken as it lands from the gas, with no full bond from its Si to the slab. A form with one may be much lower, and may be the one in which it lands on another face. On PET-MAD the molecule broke as it landed in 23 of 112 tries, so it probably also has a faster way to split than this one. ", "rev-vdW-DF2": 0.27, "r²SCAN+rVV10": 0.36, "optB88-vdW": 0.3}, {"member": "NiSi(111)", "note": "SiI3OC(CH3)(CHC(CH3)(O))* is taken as it lands from the gas, with no full bond from its Si to the slab. A form with one may be much lower, and may be the one in which it lands on another face. ", "rev-vdW-DF2": 0.06, "r²SCAN+rVV10": 0.13, "optB88-vdW": 0.11}, {"member": "NiSi₂(111)", "note": "SiI3OC(CH3)(CHC(CH3)(O))* is taken as it lands from the gas, with no full bond from its Si to the slab. A form with one may be much lower, and may be the one in which it lands on another face. ", "rev-vdW-DF2": 0.48, "r²SCAN+rVV10": 0.68, "optB88-vdW": 0.48}, {"member": "PtSi(011)", "note": "SiI3OC(CH3)(CHC(CH3)(O))* is taken as it lands from the gas, with no full bond from its Si to the slab. A form with one may be much lower, and may be the one in which it lands on another face. ", "rev-vdW-DF2": 0.06, "r²SCAN+rVV10": 0.11, "optB88-vdW": 0.11}]}]}